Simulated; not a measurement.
{"formula": "Li5Au6Sn", "space_group": "Immm", "property": "relaxed structure and formation energy", "method": {"name": "r²SCAN", "program": "dft", "known_error": "On alloys and other crystals with few anions or none in our tests, it missed measured formation enthalpies by 0.05 eV per atom and volumes by 1.5% on average. Its competing phases and elements may have used any of our builds. Put on one zero, their energies agreed within 0.13 meV per atom in nine of ten, but about one magnetic run in fifty ended in another state."}, "notes": ["A learned potential took the relaxation's first steps, and DFT finished it. No distortion of lower symmetry was looked for, except any that an order of spins or orbitals brings, so the crystal may be unstable against one.", "The values with spin–orbit coupling rest on a further run, with no atom moved. All the others leave it out.", "The hull is built from a list of measured and predicted phases of these elements, in the same method. Most of those were relaxed by a learned potential and then loosely by DFT, which in a few left the potential's cell as it was.", "In our tests the cohesive energies of 22 transition metals missed by 0.4 eV per atom on average, and a compound carries its elements' errors in proportion.", "The states at the Fermi level are averaged over about 0.1 eV.", "A label such as Li1 counts that element's sites, in the structure's order.", "The formation energy is relative to bcc Li, fcc Au and grey Sn.", "r²SCAN puts grey tin, the reference for Sn, about 0.1 eV per atom too far below white tin, the metal (against the real difference in Mehl et al., arXiv:2010.07168). So a metal's formation energy can be about 0.1 eV too high for each Sn atom, as our fit to measured intermetallics also finds, with a wide scatter. That changes its energy above the hull only where elemental Sn is a competing phase."], "values": {"formation_energy_eV_per_atom": -0.482, "energy_above_hull_meV_per_atom": 5, "cohesive_energy_eV_per_atom": 3.12, "band_gap_eV": 0.0, "states_at_fermi_level_per_eV_per_atom": 0.2, "unenhanced_sommerfeld_coefficient_mJ_per_K2_per_mol_of_atoms": 0.47, "density_g_per_cm3": 11.68, "volume_Å3_per_atom": 15.82, "magnetic_order": "none", "formation_energy_with_spin_orbit_eV_per_atom": -0.475, "band_gap_with_spin_orbit_eV": 0.0, "states_at_fermi_level_with_spin_orbit_per_eV_per_atom": 0.21, "dimensions_of_bonding": 3, "is_polar": false, "nearest_neighbours_Å": {"Li–Au": 2.64, "Au–Sn": 2.86}, "neighbours": {"Li1": "8 Au (4 at 2.64 and 4 at 2.75 Å), 4 Li at 3.18 Å and 2 Sn at 3.25 Å", "Li2": "8 Au (2 at 2.67, 2 at 2.78 and 4 at 2.82 Å), 2 Sn at 3.06 Å and 2 Li at 3.13 Å", "Li3": "8 Au (2 at 2.67, 4 at 2.68 and 2 at 2.69 Å) and 6 Li (2 at 3.13, 2 at 3.18 and 2 at 3.25 Å)", "Au1": "6 Li (2 at 2.64, 2 at 2.69 and 2 at 2.78 Å), 2 Sn at 2.86 Å and 5 Au (1 at 2.87 and 4 at 3.19 Å)", "Au2": "7 Li at 2.67 to 2.82 Å, 1 Sn at 2.88 Å and 5 Au (2 at 3.00, 1 at 3.03 and 2 at 3.19 Å)", "Sn": "8 Au (4 at 2.86 and 4 at 2.88 Å) and 6 Li (4 at 3.06 and 2 at 3.25 Å)"}, "lowest_mixture_of_other_formulas": [{"formula": "Li3Au5", "space_group": "Cmmm", "share_of_atoms": 0.667, "formation_energy_eV_per_atom": -0.457, "structure_is_from": "OQMD"}, {"formula": "Li2AuSn", "space_group": "F-43m", "share_of_atoms": 0.333, "formation_energy_eV_per_atom": -0.548, "structure_is_from": "the Materials Project"}], "energy_above_that_mixture_meV_per_atom": 5}, "structure": {"cell": {"a": 4.422, "b": 6.493, "c": 13.222}, "sites": [["Li", "2a", 0, 0, 0], ["Li", "4i", 0, 0, 0.3402], ["Li", "4j", 0.5, 0, 0.1724], ["Au", "4h", 0, 0.279, 0.5], ["Au", "8l", 0, 0.2332, 0.174], ["Sn", "2d", 0.5, 0, 0.5]], "relaxed_in": "r²SCAN", "before_relaxation": {"source": "a calculated one from the Open Quantum Materials Database", "space_group": "C2/m", "cell": {"a": 13.927, "b": 6.548, "c": 4.472, "beta": 107.62}, "sites": [["Li", "2a", 0, 0, 0], ["Li", "4i", 0.172, 0, 0.6736], ["Li", "4i", 0.3406, 0, 0.3407], ["Au", "4h", 0, 0.2218, 0.5], ["Au", "8j", 0.174, 0.2335, 0.176], ["Sn", "2b", 0, 0.5, 0]]}}, "notes_on_the_results": {"notes": ["The crystal's relaxation began in space group C2/m with 12 atoms in the primitive cell, and ended within 0.03 Å of the higher symmetry of space group Immm.", "No other structure of this formula was found to lie lower.", "No lower state came from starting with parallel spins."]}, "run_times": {"relaxation_and_ground_state": ["The learned potential PET-MAD, first guess at the structure, which DFT may not use (12 atoms): 12 s on 4 vCPUs (AMD EPYC).", "r²SCAN single point, 2 runs (12 atoms): 15 s (160 k-points, light settings) and 17 s (48 k-points, spin-polarised) on 4 vCPUs (Intel Xeon).", "r²SCAN single point, 2 runs (12 atoms, 160 k-points, spin-polarised, light settings): 13 s each on 16 vCPUs (Intel Xeon).", "r²SCAN relaxation, 2 runs (12 atoms): 17 s (192 k-points, 9 steps) and 33 s (480 k-points, 6 steps) on 16 vCPUs (Intel Xeon).", "r²SCAN single point with band energies (12 atoms, 243 k-points, bands at 317 k-points): 16 s on 16 vCPUs (Intel Xeon).", "r²SCAN single point with density of states (12 atoms, 135 k-points, 1,080-point k-mesh for the density of states): 16 s on 16 vCPUs (Intel Xeon).", "r²SCAN+SOC single point with density of states (12 atoms, 135 k-points, 1,080-point k-mesh for the density of states): 55 s on 16 vCPUs (Intel Xeon).", "Together these used 46 vCPU-minutes."]}}